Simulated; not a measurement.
{"formula": "C14H16O2", "space_group": "P2_1", "property": "effective masses", "method": {"name": "r²SCAN+rVV10 without spin–orbit coupling or phonons, as the bare bands' conductivity masses, averaged over each edge's carriers at 300 K", "program": "The DFT code and BoltzTraP2 26.3.1"}, "notes": ["A carrier's mass is the harmonic mean over directions.", "The distance to the next band is the least at one k-point, among the states within 0.1 eV of the edge.", "A density-of-states mass gives the effective density of states at 300 K, and can lie under the conductivity mass where a band isn't parabolic.", "Values are capped at 50 mₑ. A heavier mass is only rough, and the interpolation's noise can make it far too light.", "Coordinates of k are in the reciprocal axes of the conventional cell.", "The remaining notes are on the crystal's structure and ground state.", "In a crystal of molecules, the gap in r²SCAN+rVV10 was typically 35 to 45% narrower than by G₀W₀ in our tests."], "caution": "Some of these results are doubtful; see the notes after them.", "structure": {"cell": {"a": 7.088, "b": 6.488, "c": 11.249, "beta": 90.73}, "sites": [["C", "2a", 0.0578, 0, 0.1824], ["C", "2a", 0.1457, 0.5166, 0.8608], ["C", "2a", 0.1533, 0.5194, 0.9962], ["C", "2a", 0.1669, 0.3133, 0.4856], ["C", "2a", 0.1953, 0.4405, 0.3879], ["C", "2a", 0.2142, 0.231, 0.7037], ["C", "2a", 0.2335, 0.3711, 0.5979], ["C", "2a", 0.2481, 0.7098, 0.8107], ["C", "2a", 0.2775, 0.3364, 0.8184], ["C", "2a", 0.2886, 0.6282, 0.4016], ["C", "2a", 0.3279, 0.5591, 0.6112], ["C", "2a", 0.344, 0.5386, 0.0564], ["C", "2a", 0.3532, 0.6877, 0.5137], ["C", "2a", 0.4022, 0.6168, 0.7329], ["H", "2a", 0.0668, 0.0118, 0.2791], ["H", "2a", 0.0706, 0.1725, 0.7109], ["H", "2a", 0.0939, 0.167, 0.4751], ["H", "2a", 0.12, 0.8541, 0.1556], ["H", "2a", 0.1415, 0.1235, 0.1437], ["H", "2a", 0.1444, 0.3938, 0.3006], ["H", "2a", 0.1496, 0.8067, 0.7611], ["H", "2a", 0.2994, 0.2215, 0.8882], ["H", "2a", 0.3051, 0.0962, 0.6908], ["H", "2a", 0.3101, 0.8042, 0.8813], ["H", "2a", 0.3135, 0.727, 0.3256], ["H", "2a", 0.3476, 0.4407, 0.1352], ["H", "2a", 0.3612, 0.6974, 0.0874], ["H", "2a", 0.4267, 0.8333, 0.525], ["H", "2a", 0.4605, 0.503, -0.0025], ["H", "2a", 0.4723, 0.2134, 0.2744], ["O", "2a", 0.0113, 0.5069, 0.0557], ["O", "2a", 0.4555, 0.434, 0.7968]], "relaxed_in": "r²SCAN+rVV10", "starting_structure": "a measured one from the Crystallography Open Database"}, "values": {"electron_mass_mₑ": 8.6, "electron_masses_by_direction_mₑ": {"along b": 4.2, "at 7° from [10−1]": 11, "at 19° from [101]": "over 50"}, "electron_density_of_states_mass_mₑ": 7.0, "effective_density_of_conduction_states_at_300_K_per_cm3": 4.6e+20, "conduction_bottom_at": "zone-boundary point k = (0.5, 0, −0.5)", "distance_to_the_next_conduction_band_eV": 0.11, "hole_mass_mₑ": 6.6, "hole_masses_by_direction_mₑ": {"along [10−1]": 3.5, "along b": 7.7, "at 26° from [101]": 30}, "hole_density_of_states_mass_mₑ": 6.9, "effective_density_of_valence_states_at_300_K_per_cm3": 4.6e+20, "valence_top_at": "zone-boundary point k = (0.5, 0, −0.5)", "distance_to_the_next_valence_band_eV": 0.01}, "ground_state": {"method": "r²SCAN+rVV10", "program": "dft", "energy_above_hull_meV_per_atom": 150, "magnetic_order": "none"}, "notes_on_the_results": {"notes": ["Electrons, whose edge lies at the zone-boundary point k = (0.5, 0, −0.5): 4.16 mₑ along b, 10.9 at 7° from [10−1] and 66 at 19° from [101], with a harmonic mean of 8.63. Their density-of-states mass, with all bands and valleys, is 6.97 mₑ. At the edge's own wavevector, the next band lies 0.30 eV higher. Among the states within 0.1 eV of the edge, that vertical distance falls to about 0.11 eV.", "HSE06 puts the conduction bottom at Γ, so the electrons' masses may differ from these.", "HSE06 puts the valence top at Γ, so the holes' masses may differ from these.", "The remaining notes are on the crystal's structure and ground state.", "Its volume ends 8% smaller than in the measured structure from which it began. The calculation leaves out thermal and zero-point expansion."], "on_the_method": {"known_error": "We have no test on crystals of molecules or on bands as narrow as its electrons' and holes', whose masses depend strongly on the functional, and whose real carriers often hop as small polarons."}}, "run_times": {"this_property": ["r²SCAN+rVV10 single point with band energies, 6 runs (64 atoms, 18 k-points): from 11 s (bands at 1 k-point) to 2.4 min (bands at 320 k-points) on 16 vCPUs (Intel Xeon), summing to 7.2 min.", "BoltzTraP2, band interpolation and Boltzmann transport (64 atoms, 9 bands, 382 irreducible k-points): 3 s on 4 vCPUs (Intel Xeon).", "Together these used 1.9 vCPU-hours."]}}